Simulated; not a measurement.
{"material": "amorphous Ta₂O₅", "defect": "interstitial Zn", "method": "These results are calculated by density functional theory, in the hybrid HSE06 unless a key names another functional. The film is modelled by 6 periodic cells, with no surface, which were chosen from 8 for a low energy and a wide gap. First the learned potential PET-MAD-S 1.6 quenched them from the melt at about 70 K/ps, with springs to keep hot anions from pairing. r²SCAN then aged each by keeping whichever of over 100 local disturbances lowered it, and r²SCAN+rVV10 relaxed it to zero stress. Plain r²SCAN then relaxed its atoms once more. Each site is a random hollow of a cell. The film only relaxes about the defect, and isn't melted or annealed with it, so an impurity that was there during growth may be bonded otherwise. The search can move the defect by a bond or more, and to another place at each charge. Our plane-wave PAW DFT code relaxed each charge at fixed volume and spin, first in r²SCAN (500 eV) from distorted starts and from the neighbouring charges' structures, and then in HSE06 (450 eV) from the best of those, at Γ. Spin–orbit coupling and zero-point motion are left out. Charged cells have Kumagai and Oba's correction, and vertical levels that of Gake et al., both in our own code, with the film's dielectric constants from perturbation theory in r²SCAN, at Γ in one to three of its cells.", "known_error": "In our tests, mostly on vacancies, H and main-group guests in oxides and nitrides, a site's thermodynamic level in HSE06 moved by 0.05 eV in VASP at the same structures (root mean square), by 0.2 in a cell four times as large, and by 0.2 with 60% more starts, which moved a mean of six sites by 0.1. Most hardly moved, and a few by 1 eV or more. Those starts moved HSE06's vertical levels by 0.4 eV, and formation energies in both HSE06 and r²SCAN by 0.2, apart from two sites in Si₃N₄. Where we compared them, HSE06's gaps of such cells lay from about 1.5 eV under measured ones (SiO₂ and AlN) to about 1 over (Nb₂O₅), so whether a level near an edge is in a real film's gap isn't settled.", "check_against_measurements": "In HSE06, eleven vertical levels in amorphous oxides were 0.9 eV from measured absorption, photoemission and detrapping energies (root mean square), which misses our bar of 0.6, though an absorption also has the attraction that these leave out. The error in a change was 1.2 eV, against 2.1 for predicting none. HSE06's thermodynamic levels in two silicate glasses failed against redox potentials in melts: under 80% of pairs were in order, and changes were worse than predicting none. A melt compensates each charge and these cells don't, and the errors follow the defect's charge, by about 1 eV for each unit.", "definitions": "A level is the Fermi level at which two relaxed charges are equal in energy, whatever barrier lies between them. A vertical level keeps the atoms of its first charge, and has no attraction between electron and hole. Each method's edges are its own highest filled and lowest empty levels of the same cell with nothing added. They can be tail states, and they and the film's own traps can lie on the miscoordinated atoms that a fast quench leaves. U is the level at which a charge gains an electron less that at which it loses one. It is given only at sites where every carrier is on or beside the defect, and the spin on the Zn changes in both steps with no bond between anions made or broken, so its mean needn't be the difference of the mean levels. A carrier counts as spread if under about half of it lies in a sphere of 15 atoms' volume. So small a cell can't hold a shallow, hydrogen-like state. A state with no unpaired electron is spin-restricted. Each method has its own state of each charge, which is the lowest that it found, except that one with a spread carrier has to be 0.7 eV lower to count, and one with a carrier trapped elsewhere 0.5 eV. Charges that weren't tried can be lower, as the film itself can trap further carriers. A bond is any contact within 0.45 Å of the covalent radii's sum that no third atom bridges at over 80°. Formation energies have the Fermi level at the method's own valence edge, and exchange atoms with hcp Zn. They leave out what the glass itself gained, where undoing the defect shows a gain. If the Zn held all the change, its formal valence would be the charge. An atom's spin or share is that in its Voronoi cell.", "charges_tried": ["+2", "+1", "0"], "site": "1 of 6", "place_angstrom": [5.35, 4.33, 2.96], "the_host_cells_atoms_by_number_of_bonds_in_r2scan": {"O": {"2": 53, "3": 22}, "Ta": {"5": 9, "6": 20, "7": 1}}, "structure_before_relaxing_made_from_the_r2scan_host": {"lattice_angstrom": [[11.413, -0.349, -0.217], [-0.349, 11.32, 0.13], [-0.217, 0.13, 11.125]], "positions_angstrom": {"O1": [8.39, 8.03, 9.64], "O2": [5.21, 3.06, 1.51], "O3": [7.69, 10.3, 8.72], "O4": [4.25, 1.83, 8.13], "O5": [6.27, 1.08, 4.28], "O6": [5.85, 6.81, 9.1], "O7": [4.13, 5.44, 6.31], "O8": [10.69, 1.02, 4.06], "O9": [8.63, 0.53, 6.04], "O10": [5.92, 9.08, 10.5], "O11": [3.2, 9.25, 10.87], "O12": [-0.06, 3.34, 7.17], "O13": [9.57, 10.36, 0.02], "O14": [6.86, 10.73, 1.04], "O15": [0.57, 10.47, 2.25], "O16": [1.5, 1.7, 1.94], "O17": [8.65, 8.27, 1.44], "O18": [6.28, 3.87, 9.94], "O19": [6.14, 5.51, 0.68], "O20": [3.11, 7.39, 8.04], "O21": [9.28, 5.94, 2.8], "O22": [1.87, -0.03, 10.65], "O23": [9.98, 3.54, 9.46], "O24": [7.25, 4.32, 3.04], "O25": [9.88, 3.52, 2.8], "O26": [8.43, 2.85, 4.96], "O27": [3.79, 1.83, 3.54], "O28": [4.26, 0.06, 5.82], "O29": [0.79, 9.4, 8.11], "O30": [2.76, 4.32, 2.14], "O31": [4.85, 0.27, 10.2], "O32": [7.99, 2.65, 7.74], "O33": [5.07, 8.6, 1.82], "O34": [8.62, 4.3, 0.26], "O35": [10.56, 4.83, 5.13], "O36": [10.38, 7.06, 7.51], "O37": [-0.1, 9.56, 10.89], "O38": [4.64, -0.11, 1.82], "O39": [7.36, 7.9, 7.12], "O40": [9.51, 7.58, 5.26], "O41": [2.03, 5.76, 4.74], "O42": [10.84, 8.05, 3.03], "O43": [1.51, 5.67, 7.2], "O44": [3.31, 2.27, -0.01], "O45": [3.38, 6.04, 10.67], "O46": [-0.06, 10.22, 5.11], "O47": [5.37, 9.81, 4.08], "O48": [7.79, 2.05, 1.37], "O49": [1.08, 4.5, 9.56], "O50": [0.58, 5.94, 2.25], "O51": [5.66, 3.14, 6.14], "O52": [4.26, 6.37, 3.05], "O53": [8.23, 5.36, 8.29], "O54": [10.3, 0.76, 1.53], "O55": [6.51, 0.71, 7.27], "O56": [1.75, 1.97, 8.68], "O57": [1.31, 8.18, 5.63], "O58": [0.87, 3.44, 4.14], "O59": [4.16, 7.89, 5.22], "O60": [0.0, 1.75, 10.65], "O61": [-0.08, 3.71, 1.16], "O62": [7.08, 7.5, 3.71], "O63": [2.76, 10.75, 8.67], "O64": [1.24, 7.51, 9.92], "O65": [10.34, 6.47, 0.13], "O66": [8.16, 1.45, 9.95], "O67": [2.15, 7.98, 2.87], "O68": [8.76, 9.84, 3.85], "O69": [7.89, 5.47, 5.55], "O70": [9.85, 9.88, 6.76], "O71": [5.2, 9.53, 7.87], "O72": [10.32, 0.97, 8.2], "O73": [2.59, 10.44, 4.03], "O74": [3.85, 4.58, 8.75], "O75": [2.52, 3.27, 6.22], "Ta76": [1.1, 9.34, 3.69], "Ta77": [3.37, 2.61, 1.91], "Ta78": [4.61, 0.02, 3.74], "Ta79": [1.64, 9.44, 9.86], "Ta80": [-0.04, 2.52, 2.77], "Ta81": [3.16, 1.22, 9.7], "Ta82": [8.88, 4.51, 4.22], "Ta83": [5.29, 7.96, 3.55], "Ta84": [5.01, 10.03, 0.52], "Ta85": [5.13, 5.49, 10.12], "Ta86": [-0.27, 8.85, 6.7], "Ta87": [9.63, 10.88, 5.09], "Ta88": [9.72, 8.22, -0.1], "Ta89": [4.08, 3.7, 7.03], "Ta90": [6.92, 3.82, 1.33], "Ta91": [2.92, 6.97, 6.23], "Ta92": [0.11, 2.85, 9.08], "Ta93": [0.8, 4.33, 5.88], "Ta94": [10.36, 4.92, 1.32], "Ta95": [4.39, 11.24, 7.65], "Ta96": [8.16, 3.8, 9.28], "Ta97": [2.38, 6.06, 2.94], "Ta98": [8.63, 6.63, 6.84], "Ta99": [8.56, 0.57, 0.56], "Ta100": [8.53, 0.69, 8.09], "Ta101": [6.61, 8.67, 8.83], "Ta102": [0.32, 0.05, 0.55], "Ta103": [9.0, 7.9, 3.32], "Ta104": [2.12, 6.02, 9.21], "Ta105": [7.01, 1.89, 5.72], "Zn106": [5.35, 4.33, 2.96]}}, "gap_in_hse06_ev": 4.85, "gap_in_r2scan_ev": 3.75, "levels": [{"charges": "+2/+1", "above_valence_edge_in_hse06_ev": 4.29, "below_conduction_edge_in_hse06_ev": 0.56, "above_valence_edge_in_r2scan_ev": 3.45}, {"charges": "+1/0", "above_valence_edge_in_hse06_ev": 3.97, "below_conduction_edge_in_hse06_ev": 0.88, "above_valence_edge_in_r2scan_ev": 3.19}, {"charges": "+2/0", "above_valence_edge_in_hse06_ev": 4.13, "below_conduction_edge_in_hse06_ev": 0.72, "above_valence_edge_in_r2scan_ev": 3.32}], "vertical_levels": [{"from_charge": "+1", "to_charge": "+2", "above_valence_edge_in_hse06_ev": 2.61, "below_conduction_edge_in_hse06_ev": 2.24}, {"from_charge": "+1", "to_charge": "0", "above_valence_edge_in_hse06_ev": 4.83, "below_conduction_edge_in_hse06_ev": 0.03}, {"from_charge": "0", "to_charge": "+1", "above_valence_edge_in_hse06_ev": 2.87, "below_conduction_edge_in_hse06_ev": 1.98}], "u_by_charge_in_hse06_ev": {"+1": -0.32}, "states_in_hse06": [{"charge": "+2", "unpaired_electrons": 0, "lowest_of_the_charges_tried_at_fermi_levels": "below 4.13 eV", "formation_energy_in_r2scan_ev": -5.45, "correction_included_in_hse06_ev": 0.6, "bonds_of_the_added_Zn": "O at 1.93, O at 1.98, O at 1.98, O at 2.02 Å", "unpaired_electrons_tried_in_either_method": [0], "starts": {"HSE06": 1, "r²SCAN": 10}, "largest_force_ev_per_angstrom": 0.037, "relaxed_positions_of_atoms_that_moved_over_0.15_angstrom": {"O6": [5.91, 6.74, 8.94], "O10": [5.83, 8.94, 10.48], "O19": [6.08, 5.52, 0.53], "O45": [3.52, 6.09, 10.61], "O52": [4.17, 6.48, 2.88], "Ta85": [5.21, 5.36, 9.86], "Ta97": [2.22, 6.08, 3.0], "Zn106": [4.65, 6.86, 1.0]}}, {"charge": "+1", "unpaired_electrons": 1, "carriers": "on or beside the defect", "formation_energy_in_r2scan_ev": -2.0, "correction_included_in_hse06_ev": 0.22, "bonds_of_the_added_Zn": "O at 1.98, O at 1.99, O at 2.02, Ta at 2.78 Å", "atoms_with_most_spin": [{"atom": "Zn106", "spin": 0.31}, {"atom": "Ta97", "spin": 0.27, "from_the_added_atom_angstrom": 2.8, "bonds": "O at 1.88, O at 1.93, O at 1.94, O at 1.98, O at 2.00, Zn at 2.78 Å"}], "unpaired_electrons_tried_in_either_method": [1], "starts": {"HSE06": 1, "r²SCAN": 21}, "largest_force_ev_per_angstrom": 0.022, "relaxed_positions_of_atoms_that_moved_over_0.15_angstrom": {"Zn106": [3.59, 7.38, 0.88]}}, {"charge": "0", "unpaired_electrons": 0, "carriers": "on or beside the defect", "lowest_of_the_charges_tried_at_fermi_levels": "above 4.13 eV", "formation_energy_in_r2scan_ev": 1.19, "bonds_of_the_added_Zn": "O at 2.02, O at 2.09, O at 2.18, Ta at 2.58 Å", "other_minima": [{"uncorrected_energy_over_this_in_hse06_ev": 0.44, "unpaired_electrons": 2, "carriers": "some trapped elsewhere in the film"}], "unpaired_electrons_tried_in_either_method": [0, 2], "starts": {"HSE06": 2, "r²SCAN": 45}, "largest_force_ev_per_angstrom": 0.025, "relaxed_positions_of_atoms_that_moved_over_0.15_angstrom": {"O29": [0.68, 9.5, 8.17], "O33": [4.92, 8.51, 1.82], "O45": [3.47, 6.14, 10.51], "O52": [4.28, 6.32, 3.27], "O57": [1.27, 8.29, 5.74], "O67": [2.12, 7.97, 3.21], "Zn106": [3.29, 7.38, 0.9]}}]}